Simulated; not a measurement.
{"material": "amorphous Ge₃₉Sb₂₈Te₃₃", "family": "selector and phase-change alloys", "design": {"base": "Te", "second": "Ge", "second_percent": 39, "third": "Sb", "third_percent": 28, "fourth": null, "fourth_percent": 0}, "nominal_atomic_percent": {"Ge": 39.0, "Sb": 28.0, "Te": 33.0}, "method": "One cell of this glass, which learned potentials quenched from the melt and DFT then relaxed. One cell's values scatter about the glass's. The melts were cooled under a load, which was chosen to bring six trial glasses near their measured densities. So fast a quench leaves more disorder than a real glass has, and the composition may really crystallise or unmix. VASP then calculated the cells in r²SCAN+rVV10 at one k-point, without spin. A cell counts as relaxed if no force is over 0.15 eV/Å. A learned potential proposes how the ions follow a strain or a field, and directions in which it slides are pinned. That can leave one cell's modulus a fifth too high. The moduli are Voigt's averages, an upper bound. Neighbours are counted within 0.4 Å of the sum of their covalent radii but not across four-membered rings, and their means are over the atoms. The mean bond length averages each kind of bond's median. The formation energy is from the elements' crystals and molecules, whose runs had their own cutoff and k-meshes, with no correction. The electrons' responses are plain r²SCAN's. The spectrum is of independent electrons on a finer mesh, with the empty bands raised by HSE06's shift. Tauc's line is fitted where α is 100,000 to 400,000 per cm. The index is at 1550 nm, from that spectrum alone. The index leaves out the defects' absorption, below the Tauc gap or under 0.25 eV in r²SCAN. A nearly gapless cell's index can be a fifth from the others'.", "check_against_measurements": {"summary": "Against measurements on chalcogenide films and glasses, this method's mean error, and its root-mean-square error in a change, were: density 3% low and 4% (32 cases, and 1 with no value); Young's modulus 14% low and 20% (32 cases); index 7% high and 11% (18 cases); dielectric constant κ 4% high and 24% (8 cases, and 2 with no value); Tauc gap 22% low and 29% (27 cases). Over amorphous materials of all sorts, they were 1% high and 2% for 50 bond lengths, and 1% high and 13% for 53 coordination numbers. Between like materials the Tauc gap did no better than predicting no change. There were too few cases to judge dielectric constant κ. No formation energy or thermal conductivity was compared.", "properties": {"density": {"bar": "met", "least_change_taken_as_resolved": "10%"}, "Young's modulus": {"bar": "missed, with an error in a change of 20%, against a bar of 13% and 44% for predicting no change", "least_change_taken_as_resolved": "22%"}, "refractive index": {"bar": "missed, with an error in a change of 11%, against a bar of 3.5% and 22% for predicting no change", "least_change_taken_as_resolved": "13%"}, "mean bond length": {"bar": "missed, with an error in a change of 2.7% among films, against a bar of 2% and 22% for predicting no change", "least_change_taken_as_resolved": "4%"}, "mean coordination number": {"bar": "missed, with an error in a change of 13% (15% among films), against a bar of 10% and 69% for predicting no change", "least_change_taken_as_resolved": "17%"}}, "failed": {"Tauc gap, between like materials": "an error in a change of 29%, against a bar of 9% and 24% for predicting no change"}}, "atoms_in_the_cell": {"Ge": 39, "Sb": 28, "Te": 33}, "density_g_per_cm3": 5.609, "youngs_modulus_gpa": 32.699, "mean_coordination": 3.1, "mean_bond_length_angstrom": 2.69, "formation_energy_ev_per_atom": 0.093, "refractive_index": 4.919, "tauc_gap_ev": 0.359, "bulk_modulus_gpa": 23.406, "shear_modulus_gpa": 12.903, "hse06_gap_between_levels_at_gamma_ev": 0.333, "failures": ["It gave no response to a field. Its gap in r²SCAN is under 0.25 eV, which is too narrow for a finite field."], "structure_from_the_learned_potential": {"cubic_cell_side_angstrom": 14.449, "positions_angstrom": {"Ge": [[5.051, 13.401, 1.07], [2.137, 13.53, 3.692], [3.087, 12.17, 1.919], [4.477, 4.538, 2.881], [3.43, 11.339, 6.575], [1.397, 5.472, 9.271], [3.269, 6.877, 0.157], [9.897, 5.973, 3.394], [6.483, 8.133, 2.111], [5.607, 10.767, 7.624], [2.133, 0.066, 12.719], [4.214, 2.283, 1.949], [1.181, 11.768, 0.387], [11.719, 2.607, 5.107], [2.025, 1.242, 2.487], [9.18, 12.071, 0.817], [14.399, 12.415, 4.177], [8.362, 8.303, 12.82], [2.373, 3.954, 10.958], [4.963, 14.151, 9.416], [6.168, 1.94, 9.829], [10.896, 11.164, 9.045], [2.786, 3.141, 6.011], [5.974, 5.843, 11.037], [12.841, 11.062, 10.517], [10.676, 9.163, 7.677], [6.78, 11.675, 1.327], [12.048, 13.473, 13.473], [2.415, 9.683, 4.989], [12.624, 13.104, 2.668], [9.716, 0.368, 10.568], [13.879, 13.505, 0.631], [9.154, 2.189, 5.205], [10.917, 0.355, 2.568], [12.029, 8.012, 1.234], [0.959, 0.91, 0.314], [12.035, 0.411, 11.459], [4.72, 3.88, 10.247], [4.472, 0.108, 13.412]], "Sb": [[3.857, 9.735, 2.752], [7.762, 3.484, 8.391], [3.104, 7.429, 8.626], [14.427, 9.733, 3.798], [9.467, 10.875, 12.927], [13.34, 2.771, 11.647], [1.793, 4.874, 13.36], [7.786, 1.603, 11.949], [0.729, 3.03, 3.948], [12.237, 4.966, 6.323], [8.866, 12.242, 10.352], [13.55, 13.557, 9.759], [0.221, 9.256, 9.472], [6.511, 4.903, 4.635], [9.828, 0.076, 0.195], [6.832, 8.752, 6.285], [11.696, 13.241, 7.542], [1.292, 1.531, 10.56], [10.088, 6.792, 8.888], [14.115, 3.189, 14.408], [9.633, 1.322, 8.007], [13.983, 11.743, 6.716], [7.194, 7.057, 8.806], [13.293, 8.924, 6.897], [14.409, 7.073, 12.739], [12.282, 10.81, 13.127], [4.127, 13.661, 5.456], [7.573, 9.361, 10.398]], "Te": [[11.049, 11.03, 2.404], [0.592, 3.796, 7.469], [6.311, 13.456, 11.938], [9.275, 9.951, 5.635], [11.737, 3.079, 8.593], [4.449, 4.972, 7.818], [6.823, 13.145, 7.677], [8.513, 3.712, 2.796], [4.657, 2.66, 13.82], [9.207, 7.584, 1.397], [2.546, 7.239, 5.829], [12.499, 6.172, 3.301], [9.597, 4.104, 10.86], [12.148, 5.974, 13.88], [6.116, 0.703, 2.671], [1.91, 11.767, 8.653], [13.706, 1.01, 5.611], [2.093, 5.517, 2.735], [5.631, 5.789, 0.858], [11.868, 2.762, 2.438], [5.963, 9.651, 14.354], [13.536, 6.41, 10.097], [7.832, 5.212, 12.763], [6.181, 11.092, 3.841], [9.246, 14.12, 4.407], [9.417, 5.748, 5.996], [4.11, 7.39, 12.001], [2.752, 0.777, 7.341], [1.779, 11.922, 12.314], [0.865, 9.242, 1.096], [10.642, 8.172, 11.266], [4.916, 10.313, 10.08], [6.282, 2.461, 5.973]]}}, "structure_relaxed_by_dft": {"cubic_cell_side_angstrom": 14.573, "positions_angstrom": {"Ge": [[5.023, 13.351, 1.06], [2.101, 13.53, 3.703], [3.026, 12.138, 1.924], [4.458, 4.447, 2.877], [3.375, 11.377, 6.725], [1.415, 5.412, 9.307], [3.24, 6.854, 0.255], [9.922, 6.08, 3.42], [6.43, 8.026, 2.185], [5.598, 10.834, 7.764], [2.167, 0.01, 12.867], [4.161, 2.164, 1.992], [1.077, 11.782, 0.382], [11.808, 2.738, 4.98], [1.97, 1.132, 2.523], [9.214, 12.073, 0.775], [14.449, 12.472, 4.149], [8.447, 8.432, 12.904], [2.471, 3.906, 11.002], [4.984, 14.266, 9.594], [6.28, 1.904, 9.956], [10.955, 11.296, 9.077], [2.706, 3.154, 5.847], [6.089, 5.905, 11.162], [12.946, 11.279, 10.513], [10.76, 9.301, 7.678], [6.807, 11.644, 1.282], [12.147, 13.568, 13.507], [2.423, 9.735, 5.086], [12.691, 13.202, 2.611], [9.833, 0.358, 10.614], [13.949, 13.617, 0.573], [9.145, 2.209, 5.063], [10.914, 0.288, 2.492], [12.251, 8.145, 1.145], [0.964, 0.874, 0.312], [12.152, 0.388, 11.491], [4.847, 3.907, 10.319], [4.513, 0.009, 13.54]], "Sb": [[3.853, 9.73, 2.825], [7.839, 3.501, 8.495], [3.096, 7.425, 8.653], [14.533, 9.805, 3.907], [9.538, 10.996, 12.917], [13.528, 2.704, 11.674], [1.87, 4.831, 13.407], [7.948, 1.64, 12.061], [0.628, 2.898, 3.974], [12.322, 5.014, 6.393], [8.881, 12.411, 10.295], [13.63, 13.766, 9.656], [0.206, 9.441, 9.531], [6.459, 4.993, 4.626], [9.871, 14.517, 0.072], [6.797, 8.809, 6.401], [11.719, 13.311, 7.479], [1.397, 1.444, 10.679], [10.211, 6.939, 8.877], [14.253, 3.179, 14.43], [9.735, 1.366, 8.039], [14.109, 11.924, 6.721], [7.316, 7.173, 8.888], [13.405, 9.063, 6.949], [0.126, 7.099, 12.647], [12.355, 10.938, 13.095], [4.078, 13.687, 5.493], [7.638, 9.465, 10.488]], "Te": [[11.119, 11.102, 2.383], [0.595, 3.77, 7.463], [6.368, 13.526, 12.042], [9.25, 9.956, 5.643], [11.865, 3.107, 8.581], [4.609, 5.054, 7.939], [6.787, 13.249, 7.763], [8.451, 3.815, 2.771], [4.713, 2.558, 13.989], [9.146, 7.823, 1.63], [2.506, 7.244, 5.886], [12.508, 6.297, 3.265], [9.581, 4.086, 11.017], [12.443, 6.117, 13.921], [6.057, 0.545, 2.698], [2.007, 11.734, 8.944], [13.692, 1.001, 5.535], [2.125, 5.535, 2.64], [5.633, 5.715, 0.805], [11.69, 2.748, 2.295], [5.995, 9.561, 14.507], [13.65, 6.292, 10.116], [7.927, 5.353, 12.937], [6.195, 11.076, 3.813], [9.217, 14.22, 4.347], [9.466, 5.714, 6.009], [4.261, 7.436, 12.158], [2.753, 0.805, 7.293], [1.742, 11.99, 12.436], [0.589, 9.218, 1.094], [10.773, 8.245, 11.314], [4.928, 10.304, 10.246], [6.49, 2.463, 5.931]]}}, "run_times": ["melt and quench on a learned NEP in LAMMPS, and an anneal on PET-MAD-S 1.6, 6 runs (100 atoms): 803 to 1,290 s each on 4 vCPUs (AMD EPYC, Intel Xeon).", "r²SCAN+rVV10 relaxation in VASP, 6 runs (100 atoms): 765 to 1,751 s each on 16 vCPUs (AMD EPYC, Intel Xeon).", "a step, with no result, 4 runs: 64 to 173 s each on 16 vCPUs (AMD EPYC, Intel Xeon).", "r²SCAN+rVV10 elastic constants in VASP, 6 runs (100 atoms): 1,011 to 1,550 s each on 16 vCPUs (AMD EPYC, Intel Xeon).", "HSE06 levels in VASP, 4 runs (100 atoms): 162 to 243 s each on 16 vCPUs (AMD EPYC, Intel Xeon).", "r²SCAN optical spectrum in VASP, 4 runs (100 atoms): 468 to 675 s each on 16 vCPUs (AMD EPYC, Intel Xeon)."]}